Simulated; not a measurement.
{"formula": "Ni2InTe3", "space_group": "P-3m1", "property": "electric field gradients and quadrupole couplings", "method": {"name": "r²SCAN+rVV10", "program": "our DFT code", "known_error": "In our tests on 74 crystals, 83 quadrupole couplings of various elements lay typically 10% from the measured ones, and within 25% four times in five, though small ones can be far off."}, "notes": ["The gradients are for atoms at rest. Vzz is the tensor's principal value of largest size. A coupling is the size of eQVzz/h, for the isotope's tabulated quadrupole moment Q (Stone, IAEA, INDC(NDS)-0833, 2021). A site's number counts its element's sites in the structure's order.", "Spin–orbit coupling is left out, which can move the gradients at and beside In and Te. In our tests it moved some heavy elements' by next to nothing, and Bi's in Bi₂Se₃ by over half."], "caution": "Some of these results are doubtful; see the notes after them.", "structure": {"cell": {"a": 7.605, "c": 5.376}, "sites": [["Ni", "1a", 0, 0, 0], ["Ni", "3e", 0.5, 0, 0], ["In", "2d", "1/3", "2/3", 0.2942], ["Te", "6i", 0.1711, 0.8289, 0.7635]], "relaxed_in": "r²SCAN+rVV10", "starting_structure": "a calculated one from the Alexandria database"}, "values": {"sites": {"Ni1": {"Vzz_1e21_V_per_m2": null}, "Ni2": {"Vzz_1e21_V_per_m2": -1.91, "asymmetry": 0.18, "isotope": "61Ni", "quadrupole_coupling_size_MHz": 7.49, "highest_NQR_line_MHz": 3.77}, "In": {"Vzz_1e21_V_per_m2": -2.05, "asymmetry": 0.0, "Vzz_axis": "along c", "isotope": "115In", "quadrupole_coupling_size_MHz": 38.3, "highest_NQR_line_MHz": 6.38}, "Te": {"Vzz_1e21_V_per_m2": -9.32, "asymmetry": 0.26}}}, "ground_state": {"method": "r²SCAN+rVV10", "program": "our DFT code", "energy_above_hull_meV_per_atom": 16, "magnetic_order": "none"}, "notes_on_the_results": {"notes": ["In 10²¹ V/m², Vzz comes out as +0.15 (asymmetry 0.00) at Ni1. That isn't given as a value, since it changes much with the k-points.", "By Löwdin's projections, In's p orbital along the axis of Vzz holds 0.59 electrons, and the two across it 0.56 each on average. These counts move charge from anions to cations, so they compare only between sites with like neighbours, and to about 0.03 electron. In our tests an imbalance of under 0.2 electron followed the gradient poorly.", "The gradient at Ni2 is less sure than the known error says. In our repeats of gradients over 0.3 × 10²¹ V/m² that passed our other checks, our DFT code's and VASP's sizes differed by over a quarter at 17 of 48 sites of Ni and 12 of 44 of Ir, against 4% of all others.", "At Ni2 and Te, a coarser mesh of k-points may change the gradient by up to a quarter, or by 0.04 × 10²¹ V/m² where it is small."]}, "run_times": {"this_property": ["Our DFT code, r²SCAN+rVV10 single point with electric field gradients, 2 runs (12 atoms): 12 s (432 k-points) and 17 s (900 k-points) on 16 vCPUs (AMD EPYC).", "Our DFT code, r²SCAN+rVV10 single point (12 atoms, 432 k-points): 17 s on 16 vCPUs (AMD EPYC).", "Together these used 12 vCPU-minutes."]}}